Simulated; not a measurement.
{"formula": "FrScPo2", "space_group": "P6_3/mmc", "property": "relaxed structure and formation energy", "method": {"name": "r²SCAN+rVV10", "program": "our DFT code", "known_error": "On compounds with a large volume per atom in our tests, it missed measured formation enthalpies by 0.06 eV per atom and volumes by 1.7% on average."}, "notes": ["A learned potential took the relaxation's first steps, and DFT finished it. No distortion of lower symmetry was looked for, except any that an order of spins or orbitals brings, so the crystal may be unstable against one.", "The values with spin–orbit coupling rest on a further run, with no atom moved. All the others leave it out. In our tests on six compounds, our DFT code and VASP differed by 0.01 eV per atom on average in the coupling's effect on the formation energy.", "The hull is built from a list of measured and predicted phases of these elements, in the same method. Most of those were relaxed by a learned potential and then loosely by DFT, which in a few left the potential's cell as it was.", "The density takes Po's mass number as 209.", "Our list of phases has no other structure of this formula, so none was compared.", "Nearly all the compounds of Fr and Po from which the hull is built are copies of like elements' compounds, so a missing competing phase is likelier than usual.", "Polonium and francium have no stable isotopes, so this crystal is radioactive.", "Its two gaps alone don't show whether spin–orbit coupling has inverted the bands.", "Without spin–orbit coupling, the gap in r²SCAN+rVV10 of a compound of Pb, Bi or Po can be far wider than the real one, as it is in PbTe and Bi₂Te₃.", "With spin–orbit coupling a gap in r²SCAN+rVV10 is usually too narrow, unless the bands are inverted, so it needn't be nearer the real one than the gap without."], "structure": {"cell": {"a": 4.432, "c": 18.246}, "sites": [["Fr", "2c", "1/3", "2/3", 0.25], ["Sc", "2a", 0, 0, 0], ["Po", "4f", "1/3", "2/3", 0.5905]], "relaxed_in": "r²SCAN+rVV10", "before_relaxation": {"source": "a guess, made by putting other elements into another crystal's structure, with its cell estimated from like compounds, by learned potentials and a fit to DFT's volumes", "space_group": "P6_3/mmc", "cell": {"a": 4.482, "c": 18.28}, "sites": [["Fr", "2c", "1/3", "2/3", 0.25], ["Sc", "2a", 0, 0, 0], ["Po", "4f", "1/3", "2/3", 0.5918]]}}, "values": {"formation_energy_eV_per_atom": -1.178, "energy_above_hull_meV_per_atom": 0, "band_gap_eV": 0.93, "gap_is_direct": false, "least_direct_gap_eV": 1.15, "density_g_per_cm3": 7.34, "volume_Å3_per_atom": 38.79, "magnetic_order": "none", "formation_energy_with_spin_orbit_eV_per_atom": -1.086, "band_gap_with_spin_orbit_eV": 0.15, "least_direct_gap_with_spin_orbit_eV": 0.37, "dimensions_of_bonding": 3, "is_polar": false, "nearest_neighbours_Å": {"Sc–Po": 3.05, "Fr–Po": 3.87}, "neighbours": {"Fr": "6 Po at 3.87 Å and 6 Fr at 4.43 Å [anticuboctahedron]", "Sc": "6 Po at 3.05 Å [octahedron, angles 87 to 93°]", "Po": "3 Sc at 3.05 Å and 3 Fr at 3.87 Å"}, "lowest_mixture_of_other_formulas": [{"formula": "FrSc5Po8", "space_group": "C2/m", "share_of_atoms": 0.5, "formation_energy_eV_per_atom": -1.171, "structure_is_by_analogy": true}, {"formula": "Fr3ScPo3", "space_group": "C2/m", "share_of_atoms": 0.5, "formation_energy_eV_per_atom": -1.133, "structure_is_by_analogy": true}], "energy_above_that_mixture_meV_per_atom": -26}, "notes_on_the_results": {"notes": ["The formation energy is relative to bcc Fr (a calculated form, as the solid has never been made), hcp Sc (ferromagnetic in r²SCAN+rVV10, unlike the real metal; the moments lower that metal by about 40 meV per Sc atom) and simple cubic Po.", "The relaxed crystal is itself among the listed phases, one built by analogy with a form of CsScTe₂.", "No moments survive from a start with parallel spins.", "The band gap is indirect, from Γ to M. The least direct gap lies at Γ."]}, "run_times": {"relaxation_and_ground_state": ["The learned potential PET-MAD, first guess at the structure, which DFT may not use (8 atoms): 16 s on 4 vCPUs (AMD EPYC).", "Our DFT code, r²SCAN+rVV10 single point, 3 runs (8 atoms): from 33 s (72 k-points) to 63 s (50 k-points, spin-polarised) on 4 vCPUs (Intel Xeon), summing to 2.4 min.", "Our DFT code, r²SCAN+rVV10 relaxation, 2 runs (8 atoms): 3.9 min (50 k-points, 11 steps) and 4.3 min (98 k-points, 9 steps) on 4 vCPUs (Intel Xeon).", "Our DFT code, r²SCAN+rVV10 relaxation (8 atoms, 162 k-points, 4 steps): 49 s on 16 vCPUs (Intel Xeon).", "Our DFT code, r²SCAN+rVV10 single point with band energies (8 atoms, 98 k-points, bands at 53 k-points): 8 s on 16 vCPUs (AMD EPYC).", "Our DFT code, r²SCAN+rVV10 single point with band energies (8 atoms, 98 k-points, bands at 8 k-points): 37 s on 4 vCPUs (Intel Xeon).", "Our DFT code, r²SCAN+rVV10+SOC single point with band energies, 2 runs (8 atoms, 72 k-points): 75 s (bands at 9 k-points) and 2.1 min (with a search for the band edges over many further k-points) on 16 vCPUs.", "Together these used 1.9 vCPU-hours."]}}